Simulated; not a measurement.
{"formula": "CaBi2O4", "space_group": "C2/m", "property": "spin–orbit splittings at the band edges", "method": {"name": "r²SCAN with spin–orbit coupling", "program": "dft", "known_error": "In our tests on 11 semiconductors with no atom heavier than tellurium, r²SCAN's split-off energies were typically 5% under the measured ones (in Carrier and Wei, arXiv:cond-mat/0403409), while its gaps are usually too narrow, and its spin splittings have had only one test against measurement (Sakano et al., arXiv:1205.3005)."}, "notes": ["The bands, and so the gap, were made self-consistent with spin–orbit coupling, with no atom moved.", "The crystal has an inversion, which with time reversal keeps every level twofold, so no band's spins are split.", "Coordinates of k are in the reciprocal axes of the conventional cell."], "values": {"r²SCAN_gap_without_the_coupling_eV": 2.24, "r²SCAN_gap_with_the_coupling_eV": 2.17, "valence_top_at": "near k = (0.33, 0, −0.21)", "conduction_bottom_at": "zone-boundary point k = (1, 0, 0)", "valence_spin_splitting_meV": 0, "valence_spin_splitting_coefficient_α_eV_Å": 0, "conduction_spin_splitting_meV": 0, "conduction_spin_splitting_coefficient_α_eV_Å": 0}, "structure": {"cell": {"a": 11.241, "b": 3.519, "c": 6.653, "beta": 112.82}, "sites": [["Ca", "2a", 0, 0, 0], ["Bi", "4i", 0.2131, 0, 0.7294], ["O", "4i", 0.1831, 0, 0.3236], ["O", "4i", 0.368, 0, 0.0434]], "relaxed_in": "r²SCAN", "starting_structure": "a calculated one from the Alexandria database"}, "ground_state": {"method": "r²SCAN", "program": "dft", "energy_above_hull_meV_per_atom": 27, "magnetic_order": "none"}, "notes_on_the_results": {"notes": ["Without the coupling, neither edge is a threefold level that lies clear of the other bands, so no split-off energy is given.", "The remaining notes are on the crystal's structure and ground state.", "The crystal lies 27 meV per atom above another structure of this formula, one from the Materials Project in space group C2/c.", "Without spin–orbit coupling, a wide gap in r²SCAN of an oxide of Bi is typically within about 10% of the measured edge of absorption."]}, "run_times": {"this_property": ["r²SCAN+SOC single point with band energies (7 atoms, 80 k-points, with a search for the band edges over many further k-points): 6 s on 16 vCPUs (AMD EPYC)."]}}